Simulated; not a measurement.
{"formula": "MnPtGeO6", "space_group": "P-31c", "property": "magnetic ordering temperature, exchange couplings and magnons", "method": {"name": "r²SCAN+U (U = 1.7 eV on Mn) fit to collinear orders' energies, with a classical Monte Carlo", "program": "The DFT code and UppASD 6.0.2", "known_error": "On oxides and fluorides with a U it was mostly too low, and came within a quarter of the measured ordering temperature for 7 of 9 in our first test but only 1 of 11 in a second, where it gave 0.1 to 2 times the measured one, and it was far too high for a ferromagnetic iodide."}, "notes": ["These values belong to the calculated collinear order, which may well not be the real one, and another order would have others.", "The couplings are from the energies of collinear orders, with the relaxed crystal held. 11 runs were made, in cells of up to 36 atoms. The k-meshes have 128 to 320 points.", "The Curie–Weiss temperature is much rougher than an ordering temperature, and can have the wrong sign where couplings compete.", "A coupling's neighbours are the number of such pairs that an atom of its first site has, on average.", "With the same couplings, quantum spins S would have mean-field and Curie–Weiss temperatures (S + 1)/S times as large as these classical ones.", "With a U the couplings and magnons may still be too strong. Classical spins order too low, which can hide that in the temperature.", "The values leave out spin–orbit coupling.", "The remaining notes are on the crystal's structure and ground state.", "In our tests on oxides, the gap in r²SCAN with a U missed measured ones by 0.5 eV on average, and was about as often too wide as too narrow.", "r²SCAN+U can choose the wrong magnetic order, or give one to a crystal that really has none."], "caution": "The crystal's structure or ground state is in some doubt; see the notes after the results.", "structure": {"cell": {"a": 4.908, "c": 8.363}, "sites": [["Mn", "2b", 0, 0, 0], ["Pt", "2c", "1/3", "2/3", 0.25], ["Ge", "2d", "2/3", "1/3", 0.25], ["O", "12i", 0.0167, 0.3438, 0.6247]], "relaxed_in": "r²SCAN+U (U = 1.7 eV on Mn)", "starting_structure": "a calculated one from the Alexandria database"}, "values": {"curie_temperature_K": 37, "mean_field_temperature_K": 47, "curie_weiss_temperature_K": 47, "model_keeps_the_order": true, "magnon_bandwidth_meV": 12, "spin_wave_stiffness_meV_Å2": 32, "exchange_stiffness_pJ_per_m": 0.44, "mean_spins_with_what_they_induce_μB": {"Mn": 3.0}, "chief_couplings": [{"pair": "Mn–Mn", "distance_Å": 4.18, "neighbours": 2, "J_meV": 1.1}, {"pair": "Mn–Mn", "distance_Å": 4.91, "neighbours": 6, "J_meV": 1.47}, {"pair": "Mn–Mn", "distance_Å": 6.45, "neighbours": 6, "J_meV": 0.2}]}, "ground_state": {"method": "r²SCAN+U", "program": "dft", "energy_above_hull_meV_per_atom": 117, "magnetic_order": "ferromagnetic", "kind_of_order_is_decided_in_this_method": false}, "notes_on_the_results": {"notes": ["They are fitted to E = −Σ J e·e over pairs of unit vectors, so a positive J favours parallel spins. There are 4 couplings, out to 8.4 Å, which take in those of longer bonds. Of the couplings, 1 is too small to tell from none, and taken as none. The fit has no separate term for one bond within that reach, at 6.45 Å, so its coupling is either missing or taken in by others. The fit misses the energies by 0.18 meV per spin, where those energies span 8.7 meV per spin. So large a misfit could hide weak couplings that matter, so the results are rough. In this method it is a metal, whose couplings can reach much further than these cells show, so the fit is rougher than an insulator's.", "All of one atom's couplings add up to: Mn +12.2 meV.", "In the model this order is stable against every small turn, so no spiral, canting or other order lies lower.", "The magnons are from linear spin-wave theory without anisotropy. Their stiffness is the geometric mean of three principal values that run from 20 to 40 meV Å². The higher magnons would be broadened by the electrons' spin flips.", "The remaining notes are on the crystal's structure and ground state.", "The magnetic order is undecided, since the lowest states are too close to rank with confidence.", "The gap depends on the order: in r²SCAN+U and on the same k-points, another state, with opposed spins and no net moment, has a gap of 0.38 eV."]}, "run_times": {"this_property": ["r²SCAN+U single point, 11 runs (spin-polarised): from 9 s (18 atoms, 320 k-points) to 73 s (36 atoms, 135 k-points) on 16 vCPUs (AMD EPYC), summing to 6.1 min.", "UppASD, classical Heisenberg Monte Carlo temperature scan with the model's ground state and spin waves (2 spins and 14 couplings per cell, supercells of some thousands of spins): 19 s on 16 vCPUs (Intel Xeon).", "Together these used 1.7 vCPU-hours."]}}